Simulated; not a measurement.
{"formula": "Ca5Cr3O12Cl", "space_group": "P6_3", "property": "relaxed structure and formation energy", "method": {"name": "r²SCAN+U (U = 1 eV on Cr)", "program": "dft", "known_error": "On oxides and halides with a U in our tests, it missed measured formation enthalpies by 0.03 eV per atom and volumes by 1% on average. Its competing phases and elements may have used any of our builds. Put on one zero, their energies agreed within 0.13 meV per atom in nine of ten, but about one magnetic run in fifty ended in another state."}, "notes": ["DFT took every step of the relaxation. No distortion of lower symmetry was looked for, except any that an order of spins or orbitals brings, so the crystal may be unstable against one.", "The hull is built from a list of measured and predicted phases of these elements, in the same method. Most of those were relaxed by a learned potential and then loosely by DFT, which in a few left the potential's cell as it was.", "The energies of the metals with a U, and of O₂, F₂ and Cl₂, each have a shift that is fitted to measured formation enthalpies.", "A label such as Ca1 counts that element's sites, in the structure's order.", "The formation energy is relative to fcc Ca, Cr's fitted energy, Cl₂'s fitted energy and O₂'s fitted energy.", "r²SCAN+U can choose the wrong magnetic order, or give one to a crystal that really has none."], "caution": "Some of these results are doubtful; see the notes after them.", "values": {"formation_energy_eV_per_atom": -2.686, "energy_above_hull_meV_per_atom": 3, "band_gap_eV": 0.62, "gap_is_direct": true, "least_direct_gap_eV": 0.62, "density_g_per_cm3": 3.22, "volume_Å3_per_atom": 14.32, "magnetic_order": "ferrimagnetic", "kind_of_order_is_decided_in_this_method": false, "net_moment_μB_per_formula_unit": 1.0, "dimensions_of_bonding": 3, "is_polar": true, "nearest_neighbours_Å": {"Cr–O": 1.67, "Ca–O": 2.29, "Ca–Cl": 2.76}, "neighbours": {"Ca1": "9 O (3 at 2.39, 3 at 2.41 and 3 at 2.88 Å)", "Ca2": "9 O (3 at 2.38, 3 at 2.39 and 3 at 2.99 Å)", "Ca3": "5 O at 2.29 to 2.47 Å and 1 Cl at 2.76 Å [CaO₅Cl octahedron, angles 66 to 120°]", "Cr": "4 O at 1.67 to 1.73 Å [CrO₄ tetrahedron, angles 103 to 118°]", "Cl": "3 Ca at 2.76 Å", "O1 and O2": "1 Cr at 1.69 to 1.70 Å and 3 Ca (2 at 2.34 to 2.47 and 1 at 2.88 to 2.99 Å)", "O3": "1 Cr at 1.73 Å and 3 Ca (1 at 2.29, 1 at 2.39 and 1 at 2.41 Å)", "O4": "1 Cr at 1.67 Å and 2 Ca at 2.38 and 2.39 Å"}, "shortest_distances_of_other_pairs_Å": {"Ca–Cr": 3.09, "Ca–Ca": 3.34, "Cr–Cr": 4.0}, "lowest_mixture_of_other_formulas": [{"formula": "CaCrO4", "space_group": "I4_1/amd", "share_of_atoms": 0.381, "formation_energy_eV_per_atom": -2.456, "structure_is_from": "the Materials Project"}, {"formula": "Ca2CrO4Cl", "space_group": "Pbcm", "share_of_atoms": 0.381, "formation_energy_eV_per_atom": -2.714}, {"formula": "CaO", "space_group": "Fm-3m", "share_of_atoms": 0.127, "formation_energy_eV_per_atom": -3.293, "structure_is_from": "the Materials Project"}, {"formula": "CaCr2O4", "space_group": "Pnma", "share_of_atoms": 0.111, "formation_energy_eV_per_atom": -2.708, "structure_is_from": "the Materials Project"}], "energy_above_that_mixture_meV_per_atom": 3}, "structure": {"cell": {"a": 10.174, "c": 6.709}, "sites": [["Ca", "2b", "1/3", "2/3", 0], ["Ca", "2b", "1/3", "2/3", 0.4986], ["Ca", "6c", 0.0336, 0.2778, 0.75], ["Cr", "6c", 0.0302, 0.6187, 0.7531], ["Cl", "2a", 0, 0, 0.3535], ["O", "6c", 0.0854, 0.7403, 0.5562], ["O", "6c", 0.0933, 0.7363, 0.9525], ["O", "6c", 0.1439, 0.5372, 0.7472], ["O", "6c", 0.1509, 0.5208, 0.2507]], "relaxed_in": "r²SCAN+U (U = 1 eV on Cr)", "before_relaxation": {"source": "a calculated one from the Materials Project", "space_group": "P6_3/m", "cell": {"a": 10.213, "c": 6.782}, "sites": [["Ca", "4f", "1/3", "2/3", 0.0026], ["Ca", "6h", 0.2665, 0.0301, 0.25], ["Cr", "6h", 0.4124, 0.383, 0.25], ["Cl", "2b", 0, 0, 0], ["O", "6h", 0.1612, 0.6581, 0.25], ["O", "6h", 0.5337, 0.1424, 0.25], ["O", "12i", 0.0874, 0.3496, 0.5497]]}}, "notes_on_the_results": {"notes": ["The lowest orders that were compared lie within 1 meV per magnetic atom of each other, so in this method the crystal would order only below about 10 K, if at all, unless other pairs of spins couple more strongly.", "The crystal's relaxation began in space group P6_3/m with 42 atoms in the primitive cell, and didn't keep that symmetry.", "Through their 9 O, Ca1 and Ca2 each share faces with 2 Ca, edges with 3 Ca and 3 Cr, and corners with 3 Ca and 3 Cr. Through its 1 Cl and 5 O, Ca3 shares edges with 2 Ca and 1 Cr, and corners with 8 Ca (Ca–O/Cl–Ca 109 to 128°) and 3 Cr. Through its 4 O, Cr shares edges with 3 Ca, and corners with 5 Ca.", "Started from a learned potential's guess instead, DFT ends with 2 of the 42 atoms over 0.15 Å from the places that are given, by up to 0.94 Å for Cl. That is 91 meV higher for all 42 atoms together, though on another k-mesh.", "Another structure of this formula, one from the Materials Project in space group P6_3/m, lies 2 meV per atom above the crystal, which counts as a tie, and has nearly the same volume.", "The magnetic order is undecided, since the lowest states are too close to rank with confidence.", "Occupations of the d shells' natural orbitals, out of 1 for each spin, with U = 1 eV on Cr: Cr, majority 0.97, 0.43, 0.42, 0.41, 0.38 and minority 0.39, 0.38, 0.36, 0.33, 0.26.", "The electrons with a U may settle in several states, and this is the lowest that a search found in this cell.", "The band gap is direct, at a point near k = (0.2, 0.11, 0). Both edges of the gap belong to the majority spin. The valence bands are as high at M, to within 0.01 eV. The conduction bands are as low at Γ, to within 0.01 eV. Here k is in the reciprocal axes of the conventional cell.", "In our tests on oxides of tetravalent or pentavalent Cr, so narrow a gap in r²SCAN with a U was typically a quarter of HSE06's. So it may be several times too narrow, though the only one that we could set against measurement was too wide."]}, "run_times": {"relaxation_and_ground_state": ["The learned potential PET-OMat, first guess at the structure, which DFT may not use (42 atoms): 14 s on 4 vCPUs (AMD EPYC).", "r²SCAN+U single point, 48 runs: from 17 s (42 atoms, 24 k-points, light settings) to 3.3 min (42 atoms, 96 k-points, spin-polarised) on 16 vCPUs (AMD EPYC), summing to 43 min.", "r²SCAN+U single point (42 atoms, 36 k-points, light settings): 27 s on 4 vCPUs (AMD EPYC).", "r²SCAN+U search for the lowest filling of the orbitals, 5 runs (42 atoms, spin-polarised, light settings): from 40 s to 14 min (both of those: 12 k-points) on 16 vCPUs (AMD EPYC), summing to 26 min.", "r²SCAN+U relaxation, 6 runs (42 atoms, spin-polarised): from 36 s (45 k-points, 6 steps) to 3.8 min (36 k-points, 11 steps) on 16 vCPUs (AMD EPYC), summing to 13 min.", "r²SCAN+U single point with band energies, 2 runs (42 atoms, 72 k-points, spin-polarised): 1.8 min (bands at 16 k-points) and 2.7 min (bands at 65 k-points) on 16 vCPUs (AMD EPYC).", "Together these used 23 vCPU-hours."]}}